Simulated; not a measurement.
{"material": "amorphous SiO₂/largely crystalline HfO₂ with an oxide layer of 50% Mg and 50% Nb, at 10.9×10¹⁴ cations/cm²", "family": "thinner and thicker dipole layers between amorphous silica and largely crystalline hafnia", "design": {"dopant": "Mg", "codopant": "Nb", "share": 50, "cations": 12}, "added_cations_1e14_per_cm2": {"Mg": 5.44, "Nb": 5.44}, "method": "Learned potentials made this structure. NEP89 quenched the two films, and PET-MAD relaxed them, and then, with every mass set to 25 u, melted the middle of the stack at 5000 K, held it at 3200 K for 4.5 ps, cooled it to 1400 K in 9 ps and then to 100 K, and relaxed it. r²SCAN at 500 eV (PAW, Γ point, dipole correction) then relaxed it for up to 12 steps, towards 0.12 eV/Å. Atoms tagged 0 stayed where the potentials put them, and those tagged 2 moved as one body. The undoped stacks' and crystalline oxides' values were calculated beforehand in the DFT code, with the same PAW files. A threshold shift is the vacuum step of a blank, which is the same stack with a layer of HfO₂, less this stack's. The blank's layer has as many cations as this one. What HSE06 adds to the blank is taken from a blank with eight. No cell was tested for whether bonds still join the silica to the hafnia.", "check_against_measurements": "At this dose the method failed its check. With La, Al and Y, mean shifts from the blank were 0.37 V off, where predicting no shift gives 0.29, though the three came out in the measured order. From the stack with no layer, which wasn't the check's zero, they were 0.20 V off. The measured values were interpolated or scaled from other doses, and the other elements and quantities are unchecked at this one. Measured with Mg alone, in other stacks: −0.2 V (Ritzenthaler et al., ICICDT 2015) and −0.5 V (Sato et al., VLSI Symposium 2008), both at unknown doses. No measured shift was compared for Nb.", "limits": "There is no silicon channel, gate metal or fixed charge, and the layer was put at the interface by hand. The potentials have no explicit long-range electrostatics. PET-MAD's energies favour large dipoles more than r²SCAN's do, so it probably exaggerates differences between layers. The slab's free faces can set its gap. The melt's height is fixed by an assumed volume for each oxide, which the added thickness mostly repeats.", "note": "This is one small glass. Its step scatters from glass to glass by 0.6 to 1.2 V, depending on the layer, so only the mean of many is a prediction. A state's shares are as the DFT code divides it among the atoms, and another division would give other shares.", "zero_of_the_shifts": "The blank only adds HfO₂ to HfO₂, which should shift nothing, yet its vacuum step lies 0.41 ± 0.05 V from that of the stack with no layer, for an unknown cause. So the zero of these shifts is unsure by about that much, and those from the blank were mostly more negative than the measured ones. This layer's mean shift is negative from the blank and positive from the stack with no layer, so the calculation doesn't show which way it moves a threshold.", "threshold_shift_of_all_cells_V": {"mean": -0.16, "standard_error": 0.075, "cells": 128, "mean_from_the_stack_with_no_layer": 0.25}, "r2SCAN": {"vacuum_step_hafnia_less_silica_eV": -1.336, "slab_gap_eV": 3.752, "highest_filled_state_shares": {"O": 0.95, "Si": 0.0, "Hf": 0.02, "Nb": 0.02, "Mg": 0.01}, "lowest_empty_state_shares": {"O": 0.34, "Si": 0.0, "Hf": 0.05, "Nb": 0.6, "Mg": 0.01}, "threshold_shift_V": -0.391, "largest_force_left_eV_per_angstrom": 0.114, "dopants": {"Mg": {"effective_coordination_number": 4.86, "oxygen_bond_angstrom": 2.077, "share_of_its_oxygens_on_Si": 0.12, "share_of_its_oxygens_on_Hf": 0.58}, "Nb": {"effective_coordination_number": 4.97, "oxygen_bond_angstrom": 1.943, "share_of_its_oxygens_on_Si": 0.12, "share_of_its_oxygens_on_Hf": 0.46}}, "Si_O_Si_bridges": 46, "oxygens_on_one_Si": 4, "O_O_bonds": 0}, "structure_from_the_learned_potentials": {"cell_angstrom": [10.5, 10.5, 30.0], "elements": "O O O Si O Si Si Si Si O O O Si O O Si O O Si O Si O O Si O Si O Si O Si O O O O O Si O O Si O Si O O O O O O Si O O O O O O O Si O Si Si Si Si O Si O O O O O Si O O O O Hf O Hf Hf O O O O O O O O O Hf Hf O O O Hf O Hf O O O O Hf O Hf O O O Hf O Hf Hf O O O O Hf Hf Hf O Hf Hf O Hf O O O Hf Hf Hf O O O Hf O Hf O O O O O O O O Hf O O O O O Nb O O O Nb O Mg Nb O O O Mg O Nb Nb O O O O Mg Mg O Mg Nb O O O O Mg O O", "tags": "101001111001011111000011000010001111110101010010000100011110101101010100221221221222211121211122222122112111212212211112111122121221112121111222111111111111111111111111111111111", "positions_angstrom": [[2.693, 4.6, 10.424], [8.64, 5.703, 7.517], [2.236, 9.772, 9.146], [5.654, 4.928, 6.707], [6.681, 10.021, 8.817], [5.914, 0.915, 9.062], [2.479, 4.243, 12.057], [2.406, 7.092, 12.212], [1.512, 4.722, 9.271], [6.353, 4.644, 8.154], [8.553, 8.902, 7.399], [4.453, 0.871, 17.47], [1.719, 0.686, 8.498], [8.031, 0.916, 11.971], [9.108, 6.342, 11.466], [9.169, 10.403, 11.381], [4.546, 0.596, 9.884], [0.106, 0.547, 11.787], [2.967, 1.622, 5.929], [2.766, 3.223, 5.618], [8.082, 9.222, 8.896], [2.188, 3.916, 7.987], [8.009, 7.816, 9.644], [1.42, 1.435, 11.39], [8.873, 7.211, 5.37], [7.969, 4.474, 8.364], [9.904, 9.843, 5.358], [2.728, 4.519, 6.572], [4.387, 2.586, 15.441], [0.227, 0.651, 5.899], [0.451, 7.987, 6.739], [4.494, 1.259, 5.436], [9.42, 3.946, 12.314], [9.076, 10.213, 9.759], [8.187, 4.471, 9.94], [2.85, 8.286, 9.396], [1.41, 1.63, 9.77], [6.544, 7.443, 11.646], [8.563, 2.838, 5.976], [1.546, 2.883, 12.083], [8.208, 5.837, 5.946], [6.726, 1.943, 10.017], [2.876, 1.287, 7.523], [5.32, 1.411, 12.223], [8.455, 3.114, 7.59], [5.592, 3.574, 5.842], [1.719, 5.645, 12.513], [9.53, 8.482, 6.185], [0.432, 0.506, 7.515], [6.58, 5.996, 5.899], [1.726, 0.815, 5.237], [2.021, 7.698, 10.716], [4.114, 5.325, 6.833], [0.811, 6.047, 8.526], [7.326, 1.817, 5.561], [8.122, 7.598, 11.245], [4.834, 9.428, 11.992], [4.304, 0.351, 11.474], [5.019, 7.931, 11.379], [1.43, 6.865, 7.274], [6.813, 1.928, 11.625], [1.761, 5.754, 6.123], [9.397, 4.809, 10.966], [0.187, 4.321, 10.117], [8.563, 4.352, 5.29], [4.036, 6.927, 12.172], [5.712, 1.647, 7.674], [4.425, 8.102, 9.845], [5.797, 2.002, 6.104], [7.576, 5.053, 14.526], [2.737, 7.598, 7.904], [9.898, 2.016, 5.595], [8.114, 3.029, 22.95], [9.588, 10.028, 24.334], [9.243, 7.042, 15.988], [9.589, 3.028, 24.334], [1.75, 8.278, 23.231], [6.703, 8.242, 21.099], [0.384, 4.776, 24.702], [2.863, 6.528, 22.947], [6.394, 6.51, 18.936], [5.584, 6.53, 22.753], [8.442, 1.279, 24.763], [3.191, 4.778, 24.761], [8.112, 6.531, 22.951], [3.693, 4.034, 13.095], [2.455, 1.286, 19.118], [2.727, 8.337, 19.446], [0.383, 8.278, 24.705], [1.798, 10.079, 15.561], [5.583, 10.028, 22.753], [5.464, 9.879, 20.617], [6.895, 10.24, 15.964], [10.359, 6.499, 20.638], [0.337, 3.027, 22.746], [5.632, 1.278, 24.71], [2.866, 3.028, 22.946], [8.443, 8.28, 24.763], [4.337, 3.027, 24.337], [4.18, 8.143, 20.814], [7.001, 1.279, 23.238], [3.19, 1.279, 24.76], [4.126, 4.744, 20.815], [1.763, 4.821, 17.413], [7.002, 4.779, 23.237], [9.276, 10.047, 15.459], [5.297, 6.45, 20.642], [0.038, 10.004, 20.668], [0.334, 10.027, 22.748], [6.704, 4.835, 21.143], [0.335, 6.528, 22.748], [8.444, 4.781, 24.762], [4.932, 6.625, 17.275], [6.999, 8.279, 23.24], [1.753, 4.776, 23.231], [1.551, 1.287, 21.037], [2.531, 4.727, 19.382], [0.071, 6.233, 17.396], [1.12, 3.034, 19.124], [4.334, 10.028, 24.338], [1.483, 8.362, 21.108], [3.63, 10.301, 19.825], [1.417, 4.829, 21.068], [5.491, 3.212, 20.614], [1.751, 1.278, 23.23], [9.588, 6.528, 24.334], [9.42, 8.364, 20.657], [5.632, 4.777, 24.707], [1.19, 9.957, 18.905], [4.335, 6.527, 24.337], [5.587, 3.027, 22.753], [5.276, 2.814, 17.358], [9.378, 4.607, 20.581], [7.106, 2.026, 17.095], [3.19, 8.278, 24.759], [6.21, 9.554, 18.759], [0.383, 1.279, 24.702], [6.157, 1.279, 20.975], [3.748, 6.402, 19.001], [9.456, 1.191, 20.549], [10.419, 2.912, 20.726], [2.862, 10.028, 22.947], [8.111, 10.029, 22.95], [5.631, 8.278, 24.712], [6.824, 3.348, 12.368], [1.271, 7.72, 16.526], [0.573, 3.111, 16.731], [3.895, 8.485, 17.645], [7.215, 2.075, 14.463], [1.921, 1.629, 17.214], [2.586, 8.351, 15.327], [8.812, 8.906, 11.961], [3.145, 1.026, 15.74], [8.311, 1.321, 15.906], [9.854, 1.482, 17.128], [1.563, 3.44, 15.26], [3.672, 6.697, 15.604], [3.305, 4.482, 15.308], [4.767, 4.69, 16.883], [8.282, 3.645, 13.833], [5.351, 9.769, 16.983], [2.767, 0.614, 11.855], [8.856, 9.026, 17.889], [3.863, 2.856, 19.138], [1.244, 6.662, 19.165], [7.814, 8.086, 19.373], [7.82, 4.977, 19.305], [9.759, 4.414, 17.227], [5.198, 2.871, 13.668], [8.274, 8.581, 16.25], [9.169, 6.486, 18.897], [6.422, 3.59, 18.919], [9.497, 2.806, 15.124], [2.065, 8.042, 13.497], [0.406, 10.265, 16.944], [6.405, 7.868, 16.546], [4.239, 9.579, 15.382]]}, "structure_after_r2SCAN": {"cell_angstrom": [10.5, 10.5, 30.0], "elements": "O O O Si O Si Si Si Si O O O Si O O Si O O Si O Si O O Si O Si O Si O Si O O O O O Si O O Si O Si O O O O O O Si O O O O O O O Si O Si Si Si Si O Si O O O O O Si O O O O Hf O Hf Hf O O O O O O O O O Hf Hf O O O Hf O Hf O O O O Hf O Hf O O O Hf O Hf Hf O O O O Hf Hf Hf O Hf Hf O Hf O O O Hf Hf Hf O O O Hf O Hf O O O O O O O O Hf O O O O O Nb O O O Nb O Mg Nb O O O Mg O Nb Nb O O O O Mg Mg O Mg Nb O O O O Mg O O", "tags": "101001111001011111000011000010001111110101010010000100011110101101010100221221221222211121211122222122112111212212211112111122121221112121111222111111111111111111111111111111111", "positions_angstrom": [[2.691, 4.617, 10.382], [8.64, 5.703, 7.517], [2.225, 9.772, 9.14], [5.654, 4.928, 6.707], [6.681, 10.021, 8.817], [5.902, 0.901, 9.048], [2.424, 4.263, 11.988], [2.311, 7.111, 12.182], [1.499, 4.724, 9.252], [6.353, 4.644, 8.154], [8.553, 8.902, 7.399], [4.107, 0.863, 17.21], [1.719, 0.686, 8.498], [8.031, 0.964, 11.949], [9.095, 6.378, 11.45], [9.15, 10.414, 11.379], [4.53, 0.575, 9.859], [0.099, 0.534, 11.785], [2.967, 1.622, 5.929], [2.766, 3.223, 5.618], [8.082, 9.222, 8.896], [2.188, 3.916, 7.987], [7.964, 7.826, 9.651], [1.406, 1.424, 11.378], [8.873, 7.211, 5.37], [7.969, 4.474, 8.364], [9.904, 9.843, 5.358], [2.728, 4.519, 6.572], [4.095, 2.576, 15.24], [0.227, 0.651, 5.899], [0.451, 7.987, 6.739], [4.494, 1.259, 5.436], [9.387, 3.99, 12.309], [9.08, 10.204, 9.76], [8.194, 4.486, 9.933], [2.838, 8.286, 9.388], [1.398, 1.63, 9.762], [6.502, 7.428, 11.669], [8.563, 2.838, 5.976], [1.527, 2.883, 12.045], [8.208, 5.837, 5.946], [6.725, 1.935, 9.976], [2.876, 1.287, 7.523], [5.307, 1.427, 12.171], [8.455, 3.114, 7.59], [5.592, 3.574, 5.842], [1.642, 5.644, 12.45], [9.53, 8.482, 6.185], [0.432, 0.506, 7.515], [6.58, 5.996, 5.899], [1.726, 0.815, 5.237], [1.975, 7.688, 10.669], [4.114, 5.325, 6.833], [0.811, 6.047, 8.526], [7.326, 1.817, 5.561], [8.076, 7.611, 11.25], [4.843, 9.445, 11.987], [4.296, 0.352, 11.449], [4.976, 7.932, 11.404], [1.43, 6.865, 7.274], [6.791, 1.943, 11.576], [1.761, 5.754, 6.123], [9.394, 4.842, 10.96], [0.188, 4.339, 10.123], [8.563, 4.352, 5.29], [3.947, 6.986, 12.211], [5.712, 1.647, 7.674], [4.402, 8.094, 9.864], [5.797, 2.002, 6.104], [7.378, 5.074, 14.435], [2.737, 7.598, 7.904], [9.898, 2.016, 5.595], [7.458, 3.045, 22.712], [8.932, 10.044, 24.097], [8.908, 7.087, 15.707], [8.934, 3.044, 24.097], [1.095, 8.294, 22.994], [6.108, 8.237, 20.872], [-0.272, 4.792, 24.464], [2.208, 6.544, 22.709], [5.889, 6.519, 18.729], [4.929, 6.546, 22.515], [7.787, 1.296, 24.525], [2.536, 4.794, 24.523], [7.456, 6.548, 22.713], [3.644, 4.091, 13.01], [1.902, 1.31, 18.922], [2.168, 8.357, 19.158], [-0.273, 8.295, 24.467], [1.442, 10.119, 15.359], [4.928, 10.045, 22.516], [4.9, 9.89, 20.372], [6.534, 10.256, 15.735], [9.804, 6.505, 20.396], [-0.319, 3.044, 22.509], [4.976, 1.294, 24.472], [2.21, 3.045, 22.708], [7.787, 8.297, 24.526], [3.682, 3.043, 24.099], [3.597, 8.174, 20.538], [6.345, 1.296, 23.001], [2.535, 1.295, 24.522], [3.557, 4.765, 20.572], [1.324, 4.862, 17.199], [6.347, 4.795, 22.999], [8.915, 10.034, 15.278], [4.729, 6.48, 20.407], [-0.538, 10.011, 20.412], [-0.321, 10.043, 22.51], [6.109, 4.867, 20.919], [-0.321, 6.545, 22.51], [7.788, 4.797, 24.524], [4.487, 6.623, 17.066], [6.343, 8.296, 23.002], [1.097, 4.793, 22.994], [0.953, 1.298, 20.812], [1.997, 4.754, 19.178], [-0.378, 6.247, 17.161], [0.619, 3.069, 18.899], [3.679, 10.044, 24.1], [0.91, 8.394, 20.845], [3.109, 10.332, 19.539], [0.83, 4.836, 20.846], [4.93, 3.218, 20.388], [1.096, 1.295, 22.993], [8.932, 6.545, 24.096], [8.848, 8.369, 20.402], [4.976, 4.794, 24.469], [0.671, 9.981, 18.661], [3.68, 6.543, 24.099], [4.931, 3.044, 22.515], [4.885, 2.791, 17.167], [8.81, 4.61, 20.347], [6.735, 2.036, 16.908], [2.534, 8.294, 24.521], [5.722, 9.527, 18.552], [-0.273, 1.295, 24.464], [5.591, 1.285, 20.77], [3.237, 6.428, 18.738], [8.894, 1.205, 20.283], [9.854, 2.92, 20.47], [2.207, 10.045, 22.709], [7.456, 10.046, 22.712], [4.975, 8.294, 24.474], [6.772, 3.409, 12.22], [0.89, 7.826, 16.483], [0.23, 3.14, 16.461], [3.423, 8.513, 17.341], [6.961, 2.164, 14.322], [1.566, 1.675, 16.997], [2.247, 8.394, 15.256], [8.738, 8.935, 11.966], [2.777, 1.08, 15.505], [7.978, 1.312, 15.772], [9.496, 1.462, 16.979], [1.309, 3.461, 15.047], [3.258, 6.661, 15.398], [3.058, 4.498, 15.058], [4.408, 4.686, 16.688], [8.12, 3.693, 13.726], [4.975, 9.773, 16.721], [2.759, 0.611, 11.843], [8.368, 8.998, 17.667], [3.378, 2.826, 18.929], [0.739, 6.638, 18.973], [7.261, 8.096, 19.127], [7.269, 5.005, 19.112], [9.364, 4.429, 16.873], [5.109, 2.9, 13.586], [7.864, 8.567, 16.005], [8.673, 6.46, 18.629], [5.962, 3.557, 18.75], [9.287, 2.68, 14.935], [1.824, 8.064, 13.398], [-0.001, 10.203, 16.69], [5.989, 7.868, 16.324], [3.887, 9.595, 15.132]]}, "run_times": ["melt and quench of 2 cells with the learned potential PET-MAD, 64 runs (177 atoms): 2,523 to 6,088 s each on 4 vCPUs (AMD EPYC, Intel Xeon).", "r²SCAN relaxation, 128 runs (177 atoms): 108 to 919 s each on 16 vCPUs (AMD EPYC, Intel Xeon).", "HSE06 single point, 4 runs (177 atoms): 481 to 632 s each on 16 vCPUs (AMD EPYC)."]}